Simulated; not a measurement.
{"formula": "CsKHfO3", "space_group": "Cmcm", "property": "refractive index and optical absorption", "method": {"name": "r²SCAN by independent particles, moved to HSE06's gap, without excitons, local fields, phonons or spin–orbit coupling", "program": "dft", "known_error": "In our tests on 54 crystals with direct gaps over 1.2 eV, it missed the refractive index measured below the gap by 3% on average, while Abbe numbers were about a quarter too high, and absorption near the edge was often only half the measured."}, "notes": ["The remaining notes are on the crystal's structure and ground state.", "The gap in r²SCAN is typically 20 to 30% too narrow, by our tests."], "values": {"refractive_index_at_long_wavelengths": 1.76, "electronic_permittivity": 3.11, "refractive_index_at_589_nm": 1.79, "refractive_index_at_589_nm_by_polarisation": {"along a": 1.75, "along b": 1.81, "along c": 1.8}, "birefringence_at_long_wavelengths": 0.059, "birefringence_at_589_nm": 0.063, "abbe_number": 44, "onset_of_direct_absorption_at_1_per_μm_eV": 5.76, "onset_above_band_gap_eV": 0.66, "onset_of_direct_absorption_at_10_per_μm_eV": 6.52, "direct_absorption_at_589_nm_per_μm": 0, "efficiency_of_an_ideal_solar_cell_0.5_μm_thick_by_direct_absorption_percent": 0.0}, "structure": {"cell": {"a": 6.488, "b": 12.452, "c": 5.928}, "sites": [["Cs", "4c", 0, 0.2387, 0.25], ["K", "4c", 0, 0.9172, 0.25], ["Hf", "4c", 0, 0.5498, 0.25], ["O", "4c", 0, 0.7033, 0.25], ["O", "8e", 0.2971, 0, 0]], "relaxed_in": "r²SCAN", "starting_structure": "a calculated one, made by putting other elements into a structure from the Materials Project or the Crystallography Open Database and relaxing it with the learned potential PET-OMat"}, "ground_state": {"method": "r²SCAN", "program": "dft", "energy_above_hull_meV_per_atom": 0, "magnetic_order": "none"}, "notes_on_the_results": {"notes": ["Every transition is moved up by 0.82 eV, which makes the least direct gap 5.15 eV, as in HSE06. The band gap in HSE06 is 5.11 eV, and without phonons nothing is absorbed between the two.", "The transition across r²SCAN's least direct gap, at Γ, is weak: its Kane energy 2|p|²/m is 0.02 eV, as a mean over polarisations (0.00 along a, 0.00 along b and 0.06 along c). The first transition at that point whose mean Kane energy is 1 eV or more lies 0.99 eV higher.", "Direct absorption that is under 1 per μm, but can still matter in a thick piece, begins at the least direct gap of 5.15 eV.", "Some polarisation reaches 1 per μm at 5.57 eV, and at 6.44 eV all of them do, a spread of 0.86 eV. By axis, it is first reached at 5.85 eV along a, 6.44 eV along b and 5.57 eV along c.", "Up to 12 eV, the mean ε₂, smoothed by 0.1 eV, has peaks of 4.3 at 8.5 eV and 4.5 at 9.3 eV.", "The onsets share the error of HSE06's gap. In our tests on crystals other than halides to which it gave 4 to 6 eV, HSE06 missed 14 measured band gaps by 0.4 eV on average, nearly always too narrow, and 28 edges of absorption by as much, either way."]}, "run_times": {"this_property": ["HSE06 single point with band energies (12 atoms, 36 k-points, bands at 4 k-points): 10 s on 16 vCPUs (AMD EPYC 9R45).", "r²SCAN single point with independent-particle optics (12 atoms, 96 k-points, 48-point k-mesh for the optics, 119 bands, k·p interpolation between the k-points): 72 s on 4 vCPUs (Intel Xeon).", "r²SCAN single point with independent-particle optics (12 atoms, 96 k-points, 1 k-point for the optics, 35 empty bands): 15 s on 4 vCPUs (AMD EPYC).", "Together these used 8.5 vCPU-minutes."]}}